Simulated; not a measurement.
{"material": "Al0.75Sc0.25N with Ga on 16.7% of the cation sites, as a (0001) film at -2% biaxial strain", "series": ["Al0.75Sc0.25N with 8 X on cation sites, in a cell of 48 formula units, as a film at -2% strain: the element X changes", "Al0.75Sc0.25N with n Ga on cation sites, in a cell of 48 formula units, as a film at -2% strain: the number n changes", "Al0.75Sc0.25N with 8 Ga on cation sites, in a cell of 48 formula units, as a film: the strain changes"], "method": "Plane-wave PAW DFT in our DFT code, with static nuclei, in a neutral periodic cell of 48 formula units, Al28Sc12Ga8N48. Structures were searched with the learned potential PET-MAD, which also proposed the steps, and relaxed on r²SCAN+rVV10's forces at the k-point (¼, ¼, ¼). Values in r²SCAN, PBEsol and LDA are each relaxed again in that functional, on its own lattice, and HSE06's are single points on the r²SCAN+rVV10 structures. Energies, gaps and charges are taken on four k-points that include Γ, after a search for lower electronic states, which also tries spin in the main method, and in the others if the gap is narrow. A gap is between the last filled and the first empty level there, a defect's included. The smooth cutoff is centred at 570 eV, or 510 eV in HSE06. The film is a bulk cell with no surfaces, whose plane is held at this strain from the same composition's stress-free wurtzite phase (positive is tensile). Its height is free. The cations are in one fixed quasi-random arrangement. Coordinations are Hoppe's effective ones, with their weighted bond lengths. The dopants' and vacancies' sites aren't searched again in the reversed state, so it can differ in energy. Uniform reversal is a climbing elastic band on which the columns of atoms along c are held in step. The atoms are otherwise free. A barrier is its top over the starting state. That top wasn't tested for a second unstable direction, so a lower way may lie beside it. The polarisation is half the charge that a reversal moves along c, by Berry phases. Those phases, and the images' and the reversed state's energies, are at (¼, ¼, ¼). The steepest slope is the field along c at which the band's own path would run downhill throughout. Nothing is relaxed in a field, so it only estimates the intrinsic coercive field. Real films switch by nuclei and moving walls, at lower fields. The free path holds no atoms, and its barrier depends on the cell's size. It was searched with PET-MAD, on which its way between the saddles rests. The other methods have only the saddle that is highest in the main one.", "known_errors": ["The checks against measurements give mean differences, for r²SCAN+rVV10 unless another method is named. Our marks were set beforehand. A value's is in brackets, and changes between compositions or stresses have to be within 50% of their size, with 80% going the right way.", "The polarisation, against the remanent one of AlScN, AlBN, AlYN, AlGdN, GaScN and ZnMgO films: 7% off on 15 values (mark 10%); the changes are 37% off; 6 of 6 go the right way. This met our marks.", "The steepest slope of a uniform reversal's energy against its polarisation, in stress-free cells, against alloy films' coercive fields: 4.0 times as large on 9 values (mark 50%). This missed our marks. In clamped AlScN it's 6 times. Films switch by nuclei and moving walls.", "That slope's relative changes, against those of coercive fields: the changes are 39% off; 12 of 14 go the right way. This met our marks.", "Barriers have no measured values. Other dopants weren't checked, nor the effects of vacancies.", "VASP's r²SCAN+rVV10 differs by 1% on 6 barriers (of 228 meV per formula unit on average).", "In undoped crystals, on 24 barriers (of 409 meV per formula unit on average), the differences from the RPA are 3% for r²SCAN+rVV10, 4% for r²SCAN, 8% for PBEsol, 4% for LDA and 2% for HSE06.", "The free path is searched twice, the second time harder, and the lower sound one is kept. ", "Our DFT code warns that the Berry phases' mesh is coarse, but 2×2×4 k-points changed 7 polarisations by 0.2% at most.", "Another quasi-random arrangement of the dopants changed 12 uniform barriers by 4% on average, and 19 meV per formula unit at most."], "starting_state": {"r²SCAN+rVV10": {"a_A": 3.163, "c_A": 5.146, "c_over_a": 1.627, "mean_u": 0.38, "least_and_most_buckling_of_a_column_A": [0.43, 0.71], "volume_per_cation_site_A3": 22.3, "by_element": {"Al": {"coordination": 4.0, "bond_A": 1.885, "bader_charge_e": 2.5}, "Ga": {"coordination": 4.0, "bond_A": 1.942, "bader_charge_e": 1.65}, "Sc": {"coordination": 4.0, "bond_A": 2.055, "bader_charge_e": 1.88}, "N": {"coordination": 3.8, "bond_A": 1.923, "bader_charge_e": -2.2}}, "mean_stress_in_the_plane_GPa": -7.5}, "gap_eV": {"r²SCAN+rVV10": 3.99, "HSE06": 4.9}}, "uniform_reversal": {"by the layered hexagonal structure": {"motion": "Each buckled layer flattens, and buckles the other way.", "barrier_meV_per_formula_unit": {"r²SCAN+rVV10": 484.7, "r²SCAN": 488.2, "PBEsol": 443.4, "LDA": 452.7, "HSE06": 482.1}, "polarisation_uC_per_cm2": {"r²SCAN+rVV10": 130.2, "r²SCAN": 130.0, "PBEsol": 129.7, "LDA": 131.7}, "steepest_slope_as_a_field_there_and_back_MV_per_cm": {"r²SCAN+rVV10": [37.5, 37.5], "r²SCAN": [37.7, 37.8], "PBEsol": [34.4, 34.4], "LDA": [35.6, 35.7]}, "reversed_state's_energy_meV_per_formula_unit": {"r²SCAN+rVV10": 4.8, "r²SCAN": 4.6, "PBEsol": 3.9, "LDA": 4.1}, "r²SCAN+rVV10": {"anions'_mean_travel_against_the_cations_A": 1.237, "effective_charge_of_an_anion_over_that_travel_e": -2.93, "images": {"charge_switched_uC_per_cm2": [0.0, 5.9, 16.8, 35.8, 63.0, 95.4, 130.7, 165.1, 197.1, 224.2, 243.4, 254.6, 260.4], "energy_meV_per_formula_unit": [0.0, 16.0, 65.8, 159.3, 297.6, 429.6, 484.4, 431.8, 302.6, 164.7, 70.7, 20.5, 4.8], "largest_force_left_eV_per_A": 0.03}}, "top": {"r²SCAN+rVV10": {"a_A": 3.163, "c_A": 4.693, "c_over_a": 1.484, "mean_u": 0.5006, "least_and_most_buckling_of_a_column_A": [-0.01, 0.0], "volume_per_cation_site_A3": 20.33, "by_element": {"Al": {"coordination": 3.1, "bond_A": 1.789, "bader_charge_e": 2.52}, "Ga": {"coordination": 3.0, "bond_A": 1.815, "bader_charge_e": 1.7}, "Sc": {"coordination": 4.0, "bond_A": 1.999, "bader_charge_e": 1.85}, "N": {"coordination": 3.1, "bond_A": 1.828, "bader_charge_e": -2.21}}, "mean_stress_in_the_plane_GPa": -40.8}, "gap_eV": {"r²SCAN+rVV10": 2.38, "HSE06": 3.16}}}}, "lowest_free_path_found": {"search": "PET-MAD relaxed 10 paths, towards 1 reversed state. The one that was kept, by its r²SCAN+rVV10 top, began as the route by the layered hexagonal structure, taken by single columns. It has 23 high summits in PET-MAD, of which r²SCAN+rVV10 refined 2.", "barrier_meV_per_formula_unit": {"r²SCAN+rVV10": 89.6, "r²SCAN": 85.3, "PBEsol": 84.9, "LDA": 89.4, "HSE06": 84.1}, "r²SCAN+rVV10": {"barrier_eV_per_cell": 4.3, "barrier_over_the_lowest_uniform_one": 0.18, "columns_at_the_top": {"under a fifth of the way": 14, "on their way": 1, "over four fifths of the way": 9}}, "top": {"r²SCAN+rVV10": {"a_A": 3.163, "c_A": 5.235, "c_over_a": 1.655, "mean_u": 0.4786, "least_and_most_buckling_of_a_column_A": [-0.73, 0.75], "volume_per_cation_site_A3": 22.68, "by_element": {"Al": {"coordination": 3.9, "bond_A": 1.878, "bader_charge_e": 2.5}, "Ga": {"coordination": 3.8, "bond_A": 1.926, "bader_charge_e": 1.65}, "Sc": {"coordination": 3.9, "bond_A": 2.05, "bader_charge_e": 1.87}, "N": {"coordination": 3.8, "bond_A": 1.915, "bader_charge_e": -2.2}}, "mean_stress_in_the_plane_GPa": -8.7}, "gap_eV": {"r²SCAN+rVV10": 3.65, "HSE06": 4.46}}}, "changes": {"from": "Al0.75Sc0.25N with Ga on 16.7% of the cation sites, as a (0001) film at 0% biaxial strain", "the barrier to uniform reversal by the layered hexagonal structure, in meV per formula unit": {"r²SCAN+rVV10": 153.2, "r²SCAN": 149.2, "PBEsol": 150.3, "LDA": 157.5, "HSE06": 150.3, "methods_agree_on_the_sign": "yes"}, "the barrier on the lowest free path found, in meV per formula unit": {"r²SCAN+rVV10": 8.6, "r²SCAN": 8.3, "PBEsol": 7.0, "LDA": 8.1, "HSE06": 8.3, "methods_agree_on_the_sign": "yes"}, "the polarisation that reverses by the layered hexagonal structure, in μC/cm²": {"r²SCAN+rVV10": 11.0, "r²SCAN": 10.7, "PBEsol": 11.3, "LDA": 11.9, "methods_agree_on_the_sign": "yes"}}, "r²SCAN+rVV10_structure_at_the_top_by_the_layered_hexagonal_structure": {"cell_A": [[9.489, 0.0, 0.0], [0.0, 10.957, 0.0], [0.0, 0.0, 9.387]], "fractional_positions": {"Al": "0.9971 0.0094 0.9751; 0.1554 0.2559 0.9679; 0.0004 0.1653 0.2228; 0.1659 0.4114 0.2233; 0.9971 0.0007 0.4646; 0.9896 0.1663 0.7174; 0.0005 0.4970 0.9731; 0.1645 0.9244 0.2166; 0.9940 0.5020 0.4657; 0.1602 0.7521 0.4712; 0.9946 0.6674 0.7242; 0.1592 0.9200 0.7229; 0.3284 0.1717 0.2165; 0.4991 0.4062 0.2269; 0.5059 0.2466 0.4751; 0.3304 0.4951 0.9688; 0.5022 0.7403 0.9672; 0.5001 0.9226 0.2226; 0.5039 0.7495 0.4718; 0.5064 0.9166 0.7163; 0.8369 0.2511 0.9812; 0.6659 0.1610 0.2141; 0.8302 0.2485 0.4589; 0.6739 0.1605 0.7284; 0.8356 0.7496 0.9701; 0.8384 0.9217 0.2178; 0.6727 0.4990 0.4661; 0.8396 0.9193 0.7217", "Ga": "0.1570 0.2484 0.4728; 0.1561 0.4175 0.7138; 0.0032 0.6711 0.2150; 0.6727 0.0001 0.4695; 0.8389 0.4121 0.7162; 0.6739 0.5034 0.9725; 0.8357 0.7506 0.4686; 0.6779 0.6727 0.7167", "Sc": "0.1590 0.7512 0.9691; 0.3340 0.0012 0.9698; 0.5029 0.2537 0.9712; 0.3323 0.9986 0.4689; 0.3250 0.1694 0.7211; 0.5116 0.4173 0.7169; 0.3319 0.6623 0.2204; 0.3315 0.4933 0.4696; 0.3311 0.6713 0.7181; 0.6725 0.9912 0.9703; 0.8358 0.4145 0.2222; 0.6686 0.6704 0.2218", "N": "0.0008 0.0040 0.2225; 0.1619 0.2476 0.2124; 0.9922 0.1632 0.4684; 0.1481 0.4125 0.4569; 0.9994 0.0052 0.7177; 0.1430 0.2547 0.7294; 0.9959 0.1705 0.9725; 0.1650 0.4191 0.9808; 0.0138 0.5072 0.2200; 0.1622 0.7627 0.2140; 0.0015 0.6643 0.4810; 0.1522 0.9130 0.4664; 0.9964 0.5048 0.7191; 0.1505 0.7584 0.7266; 0.9859 0.6557 0.9584; 0.1539 0.9276 0.9737; 0.3335 0.0061 0.2223; 0.4996 0.2429 0.2166; 0.3337 0.1807 0.4764; 0.5164 0.4079 0.4793; 0.3330 0.9864 0.7178; 0.5137 0.2392 0.7287; 0.3179 0.1783 0.9623; 0.5018 0.4309 0.9646; 0.3351 0.4805 0.2297; 0.4960 0.7636 0.2286; 0.3303 0.6783 0.4712; 0.5121 0.9120 0.4748; 0.3244 0.4926 0.7102; 0.5132 0.7540 0.7108; 0.3409 0.6573 0.9688; 0.4987 0.8988 0.9647; 0.6683 0.9967 0.2126; 0.8322 0.2356 0.2267; 0.6670 0.1655 0.4644; 0.8355 0.4138 0.4597; 0.6727 0.9976 0.7279; 0.8293 0.2474 0.7138; 0.6810 0.1682 0.9780; 0.8377 0.4135 0.9791; 0.6531 0.4926 0.2333; 0.8453 0.7610 0.2123; 0.6677 0.6648 0.4609; 0.8376 0.9173 0.4691; 0.6860 0.5094 0.7063; 0.8394 0.7581 0.7265; 0.6706 0.6700 0.9782; 0.8525 0.9099 0.9709"}}, "run_times": ["one route's r²SCAN+rVV10 relaxations and elastic bands in our DFT code, with starts and steps from PET-MAD (96 atoms): 410 s on 8 vCPUs (AMD EPYC).", "a search for paths with PET-MAD, and its r²SCAN+rVV10 saddles in our DFT code, 2 runs (96 atoms): 3,708 to 6,335 s each on 16 vCPUs (Intel Xeon).", "r²SCAN+rVV10 single points in our DFT code, with a search for lower electronic states and Bader charges (96 atoms): 540 s on 8 vCPUs (AMD EPYC).", "the phases, bands and saddle relaxed again in r²SCAN, in our DFT code, with steps from PET-MAD (96 atoms): 550 s on 8 vCPUs (AMD EPYC).", "r²SCAN single points in our DFT code, with a search for lower electronic states (96 atoms): 216 s on 8 vCPUs (AMD EPYC).", "the phases, bands and saddle relaxed again in PBEsol, in our DFT code, with steps from PET-MAD (96 atoms): 454 s on 8 vCPUs (AMD EPYC).", "PBEsol single points in our DFT code, with a search for lower electronic states (96 atoms): 99 s on 8 vCPUs (Intel Xeon).", "the phases, bands and saddle relaxed again in LDA, in our DFT code, with steps from PET-MAD (96 atoms): 1,224 s on 8 vCPUs (Intel Xeon).", "LDA single points in our DFT code, with a search for lower electronic states (96 atoms): 39 s on 8 vCPUs (AMD EPYC).", "HSE06 single points in our DFT code, with a search for lower electronic states (96 atoms): 27 s on one H100.", "r²SCAN+rVV10 single points in our DFT code, with a search for lower electronic states and Berry phases (96 atoms): 325 s on 8 vCPUs (AMD EPYC).", "r²SCAN single points in our DFT code, with a search for lower electronic states and Berry phases (96 atoms): 295 s on 8 vCPUs (AMD EPYC).", "PBEsol single points in our DFT code, with a search for lower electronic states and Berry phases (96 atoms): 82 s on 8 vCPUs (AMD EPYC).", "LDA single points in our DFT code, with a search for lower electronic states and Berry phases (96 atoms): 282 s on 8 vCPUs (Intel Xeon)."]}